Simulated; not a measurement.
{"formula": "AgC2N2H4S", "space_group": "P-1", "property": "phonon spectrum", "method": {"name": "harmonic phonons by finite displacements in r²SCAN+rVV10", "program": "The DFT code for the forces and phonopy 4.13 for the interpolation, with our own scripts for the force constants and sums", "known_error": "In our tests of r²SCAN on insulators without moments, the highest optical frequency at Γ, without any longitudinal shift, was typically 1.3% from the measured one (91 crystals) and the entropy at 298 K 1.2% (62), with nine in ten within about 6 and 4%, but one soft polar mode was 30% too low."}, "notes": ["The force constants are from frozen waves at 8 distinct wavevectors, on a superlattice that is at least 11 Å across. One further wave was calculated apart, and the interpolation doesn't use it.", "The LO–TO splitting is from Born charges and ε∞ found by perturbation theory with r²SCAN.", "The optical frequencies at Γ are without the shift of the longitudinal modes.", "The sums over the modes are given whether or not the crystal survives to each temperature, and leave out anharmonicity and thermal expansion.", "An instability between the calculated wavevectors could be missed, as could a weak one to a uniform strain.", "The Debye temperature is that of a Debye spectrum with the same mean frequency, and can lie far from the usual one, which rests on the sound waves.", "Wavevectors q are in the reciprocal axes of the conventional cell.", "The remaining notes are on the crystal's structure and ground state.", "r²SCAN+rVV10 puts Cu's and Ag's filled d levels too high, so such a compound's gap is typically 0.6 to 1.1 eV too narrow, and can close."], "caution": "Some of these results are doubtful; see the notes after them.", "values": {"has_imaginary_modes": null, "highest_frequency_cm-1": 3481, "optical_frequencies_at_gamma_cm-1": [37, 47, 55, 76, 79, 87, 101, 114, 122, 134, 141, 163, 168, 182, 188, 204, 208, 230, 247, 274, 443, 451, 459, 463, 464, 547, 604, 605, 769, 816, 820, 984, 997, 1031, 1059, 1104, 1108, 1162, 1298, 1340, 1371, 1392, 1396, 1464, 1480, 1623, 1625, 2128, 2139, 2991, 3006, 3054, 3076, 3383, 3385, 3475, 3476], "highest_longitudinal_frequency_at_gamma_cm-1": 3481, "frequencies_at_zone_boundary_cm-1": {"q = (0, 0, 1/2)": [22, 39, 39, 49, 54, 73, 76, 82, 107, 114, 116, 129, 133, 147, 151, 159, 181, 187, 195, 211, 219, 254, 270, 444, 451, 456, 462, 466, 546, 606, 612, 769, 816, 821, 984, 996, 1035, 1059, 1106, 1108, 1162, 1298, 1340, 1371, 1392, 1396, 1465, 1480, 1620, 1626, 2132, 2139, 2991, 3006, 3054, 3076, 3386, 3387, 3475, 3479], "q = (0, 1/2, 0)": [28, 29, 34, 40, 55, 70, 74, 76, 95, 98, 109, 131, 134, 144, 159, 174, 175, 200, 203, 209, 216, 249, 273, 446, 452, 455, 462, 465, 547, 602, 607, 769, 818, 819, 984, 997, 1034, 1059, 1106, 1108, 1162, 1299, 1340, 1371, 1392, 1397, 1464, 1480, 1620, 1629, 2133, 2134, 2991, 3006, 3054, 3076, 3384, 3385, 3475, 3477], "q = (1/2, 0, 0)": [29, 38, 40, 49, 50, 73, 80, 81, 87, 94, 94, 109, 129, 153, 160, 175, 183, 199, 206, 209, 222, 252, 277, 443, 452, 456, 460, 465, 546, 601, 610, 770, 817, 818, 982, 999, 1034, 1059, 1105, 1106, 1162, 1302, 1339, 1369, 1393, 1398, 1465, 1480, 1623, 1623, 2145, 2155, 2991, 3006, 3054, 3076, 3383, 3386, 3475, 3477], "q = (1/2, 0, 1/2)": [31, 35, 40, 47, 65, 67, 86, 89, 99, 108, 123, 130, 133, 140, 144, 157, 182, 189, 193, 214, 216, 263, 276, 442, 449, 461, 461, 462, 546, 604, 615, 770, 815, 818, 982, 1000, 1032, 1059, 1105, 1106, 1161, 1302, 1339, 1368, 1392, 1398, 1465, 1480, 1619, 1624, 2144, 2147, 2991, 3006, 3054, 3076, 3384, 3388, 3475, 3479], "q = (1/2, 1/2, 0)": [32, 34, 36, 45, 49, 70, 82, 85, 92, 102, 107, 111, 127, 157, 162, 163, 171, 198, 199, 211, 221, 256, 283, 441, 450, 459, 464, 465, 546, 603, 608, 770, 816, 817, 983, 998, 1032, 1058, 1106, 1108, 1159, 1303, 1339, 1369, 1393, 1398, 1466, 1479, 1622, 1623, 2140, 2142, 2991, 3006, 3054, 3076, 3383, 3385, 3476, 3476], "q = (1/2, 1/2, 1/2)": [36, 36, 44, 47, 59, 79, 83, 92, 99, 103, 118, 125, 137, 140, 146, 172, 187, 192, 197, 200, 226, 257, 271, 444, 452, 457, 460, 462, 545, 603, 614, 770, 816, 816, 981, 997, 1033, 1058, 1106, 1108, 1160, 1302, 1340, 1370, 1393, 1398, 1464, 1480, 1618, 1621, 2137, 2147, 2991, 3006, 3054, 3076, 3384, 3387, 3474, 3478], "q = (0, 1/2, 1/2)": [37, 39, 41, 49, 54, 66, 85, 96, 97, 105, 121, 128, 141, 149, 151, 169, 178, 187, 195, 199, 219, 252, 271, 446, 450, 460, 461, 464, 547, 608, 609, 769, 818, 818, 984, 998, 1031, 1059, 1106, 1109, 1160, 1298, 1340, 1371, 1392, 1397, 1463, 1480, 1619, 1623, 2134, 2135, 2991, 3006, 3054, 3076, 3386, 3388, 3474, 3478]}, "dispersion_cm-1": {"(ζ, 0, 0)": {"ζ = 0": [0, 0, 0, 37, 47, 56, 79, 79, 87, 101, 114, 122, 134, 141, 163, 169, 182, 190, 204, 209, 230, 250, 274, 443, 451, 459, 463, 463, 547, 605, 605, 769, 819, 820, 984, 997, 1035, 1059, 1106, 1109, 1162, 1298, 1340, 1371, 1392, 1396, 1464, 1480, 1623, 1625, 2139, 2154, 2991, 3006, 3054, 3076, 3383, 3385, 3476, 3476], "ζ = 1/4*": [18, 24, 40, 44, 53, 61, 70, 82, 88, 96, 103, 123, 131, 145, 162, 171, 181, 194, 206, 213, 217, 257, 274, 442, 451, 458, 462, 464, 546, 602, 608, 769, 818, 819, 983, 998, 1035, 1059, 1105, 1108, 1162, 1300, 1340, 1370, 1393, 1397, 1464, 1480, 1622, 1624, 2142, 2154, 2991, 3006, 3054, 3076, 3383, 3385, 3476, 3477], "ζ = 1/2": [29, 38, 40, 49, 50, 73, 80, 81, 87, 94, 94, 109, 129, 153, 160, 175, 183, 199, 206, 209, 222, 252, 277, 443, 452, 456, 460, 465, 546, 601, 610, 770, 817, 818, 982, 999, 1034, 1059, 1105, 1106, 1162, 1302, 1339, 1369, 1393, 1398, 1465, 1480, 1623, 1623, 2145, 2155, 2991, 3006, 3054, 3076, 3383, 3386, 3475, 3477]}, "(0, ζ, 0)": {"ζ = 0": [0, 0, 0, 37, 47, 64, 79, 86, 87, 101, 117, 122, 134, 142, 163, 175, 182, 188, 204, 208, 230, 247, 274, 443, 452, 459, 463, 464, 547, 604, 605, 769, 816, 820, 984, 997, 1035, 1059, 1105, 1109, 1162, 1298, 1340, 1371, 1392, 1396, 1464, 1480, 1623, 1628, 2129, 2139, 2991, 3006, 3054, 3076, 3384, 3385, 3476, 3477], "ζ = 1/4*": [17, 23, 35, 38, 48, 67, 76, 81, 94, 98, 111, 127, 134, 143, 160, 162, 191, 194, 201, 212, 222, 249, 273, 445, 451, 458, 462, 465, 547, 603, 606, 769, 817, 820, 984, 997, 1035, 1059, 1106, 1108, 1162, 1299, 1340, 1371, 1392, 1397, 1464, 1480, 1621, 1628, 2130, 2138, 2991, 3006, 3054, 3076, 3384, 3385, 3476, 3477], "ζ = 1/2": [28, 29, 34, 40, 55, 70, 74, 76, 95, 98, 109, 131, 134, 144, 159, 174, 175, 200, 203, 209, 216, 249, 273, 446, 452, 455, 462, 465, 547, 602, 607, 769, 818, 819, 984, 997, 1034, 1059, 1106, 1108, 1162, 1299, 1340, 1371, 1392, 1397, 1464, 1480, 1620, 1629, 2133, 2134, 2991, 3006, 3054, 3076, 3384, 3385, 3475, 3477]}, "(0, 0, ζ)": {"ζ = 0": [0, 0, 0, 37, 47, 56, 79, 81, 87, 101, 115, 122, 137, 141, 163, 173, 182, 188, 204, 214, 230, 247, 274, 443, 451, 459, 463, 464, 547, 605, 611, 769, 816, 820, 984, 997, 1035, 1059, 1107, 1109, 1162, 1298, 1340, 1371, 1392, 1396, 1464, 1480, 1623, 1625, 2132, 2139, 2991, 3006, 3054, 3076, 3385, 3385, 3476, 3479], "ζ = 1/4*": [16, 28, 38, 43, 50, 63, 77, 89, 92, 101, 116, 122, 137, 145, 158, 163, 183, 195, 200, 206, 224, 252, 272, 443, 451, 458, 462, 465, 547, 605, 611, 769, 816, 820, 984, 997, 1035, 1059, 1106, 1108, 1162, 1298, 1340, 1371, 1392, 1396, 1464, 1480, 1621, 1626, 2132, 2139, 2991, 3006, 3054, 3076, 3386, 3386, 3476, 3479], "ζ = 1/2": [22, 39, 39, 49, 54, 73, 76, 82, 107, 114, 116, 129, 133, 147, 151, 159, 181, 187, 195, 211, 219, 254, 270, 444, 451, 456, 462, 466, 546, 606, 612, 769, 816, 821, 984, 996, 1035, 1059, 1106, 1108, 1162, 1298, 1340, 1371, 1392, 1396, 1465, 1480, 1620, 1626, 2132, 2139, 2991, 3006, 3054, 3076, 3386, 3387, 3475, 3479]}}, "density_of_states": {"bin_width_cm-1": 200, "percent_of_modes": [31, 7, 10, 5, 7, 8, 8, 3, 3, 0, 3, 0, 0, 0, 2, 5, 3, 3]}, "mean_frequency_cm-1": 1000, "mean_frequency_by_element_cm-1": {"Ag": 77, "C": 780, "N": 593, "H": 1738, "S": 227}, "debye_temperature_of_the_mean_frequency_K": 1919, "widest_gap_cm-1": 836, "branch_groups": [{"branches": 21, "range_cm-1": [0, 232], "kinetic_energy_percent": {"N": 27, "Ag": 26, "S": 23, "C": 16}}, {"branches": 1, "range_cm-1": [247, 263], "kinetic_energy_percent": {"C": 36, "Ag": 28, "N": 16, "S": 11}}, {"branches": 1, "range_cm-1": [270, 283], "kinetic_energy_percent": {"N": 51, "C": 17, "Ag": 15, "H": 12}}, {"branches": 5, "range_cm-1": [441, 466], "kinetic_energy_percent": {"C": 63, "N": 28}}, {"branches": 1, "range_cm-1": [545, 547], "kinetic_energy_percent": {"N": 65, "H": 23, "C": 11}}, {"branches": 2, "range_cm-1": [601, 616], "kinetic_energy_percent": {"H": 85, "N": 14}}, {"branches": 1, "range_cm-1": [769, 770], "kinetic_energy_percent": {"H": 89}}, {"branches": 2, "range_cm-1": [815, 821], "kinetic_energy_percent": {"N": 40, "S": 38, "C": 22}}, {"branches": 1, "range_cm-1": [981, 985], "kinetic_energy_percent": {"H": 73, "C": 23}}, {"branches": 1, "range_cm-1": [996, 1000], "kinetic_energy_percent": {"C": 44, "H": 41, "N": 15}}, {"branches": 1, "range_cm-1": [1031, 1039], "kinetic_energy_percent": {"N": 48, "C": 38, "H": 13}}, {"branches": 1, "range_cm-1": [1058, 1059], "kinetic_energy_percent": {"C": 55, "N": 23, "H": 22}}, {"branches": 2, "range_cm-1": [1104, 1109], "kinetic_energy_percent": {"H": 90}}, {"branches": 1, "range_cm-1": [1159, 1163], "kinetic_energy_percent": {"H": 58, "C": 28, "N": 14}}, {"branches": 1, "range_cm-1": [1298, 1303], "kinetic_energy_percent": {"H": 72, "C": 26}}, {"branches": 1, "range_cm-1": [1339, 1340], "kinetic_energy_percent": {"H": 80, "C": 16}}, {"branches": 1, "range_cm-1": [1368, 1371], "kinetic_energy_percent": {"H": 92}}, {"branches": 2, "range_cm-1": [1392, 1398], "kinetic_energy_percent": {"H": 78, "C": 17}}, {"branches": 1, "range_cm-1": [1463, 1466], "kinetic_energy_percent": {"H": 93}}, {"branches": 1, "range_cm-1": [1479, 1480], "kinetic_energy_percent": {"H": 92}}, {"branches": 2, "range_cm-1": [1618, 1629], "kinetic_energy_percent": {"H": 93}}, {"branches": 2, "range_cm-1": [2128, 2155], "kinetic_energy_percent": {"C": 59, "N": 40}}, {"branches": 1, "range_cm-1": [2991, 2991], "kinetic_energy_percent": {"H": 94}}, {"branches": 1, "range_cm-1": [3006, 3006], "kinetic_energy_percent": {"H": 94}}, {"branches": 1, "range_cm-1": [3054, 3054], "kinetic_energy_percent": {"H": 91}}, {"branches": 1, "range_cm-1": [3075, 3076], "kinetic_energy_percent": {"H": 91}}, {"branches": 2, "range_cm-1": [3383, 3389], "kinetic_energy_percent": {"H": 95}}, {"branches": 2, "range_cm-1": [3474, 3481], "kinetic_energy_percent": {"H": 92}}], "zero_point_energy_meV_per_atom": 186.0, "vibrational_free_energy_meV_per_atom": {"50 K": 185, "100 K": 183, "200 K": 172, "298 K": 157, "600 K": 85, "1000 K": -49}, "vibrational_entropy_J_per_K_mol_atoms": {"50 K": 3.0, "100 K": 6.9, "200 K": 12.9, "298 K": 17.4, "600 K": 27.6, "1000 K": 37.0}, "isochoric_heat_capacity_J_per_K_mol_atoms": {"50 K": 4.2, "100 K": 7.2, "200 K": 10.2, "298 K": 12.3, "600 K": 16.8, "1000 K": 20.0}, "isochoric_specific_heat_at_298_K_J_per_g_K": 0.628, "mean_on_site_force_constant_N_per_m": {"Ag": 80, "C": 786, "N": 687, "H": 248, "S": 215}, "rms_displacement_along_one_axis_at_298_K_Å": null, "rms_displacement_along_one_axis_at_0_K_Å": null, "rms_displacement_by_axis_at_298_K_Å": null}, "structure": {"cell": {"a": 5.885, "b": 6.172, "c": 7.075, "alpha": 65.88, "beta": 78.5, "gamma": 83.37}, "sites": [["Ag", "2i", 0.0638, 0.2231, 0.1071], ["C", "2i", 0.3815, 0.0128, 0.5626], ["C", "2i", 0.3901, 0.7207, 0.1207], ["N", "2i", 0.2638, 0.7861, 0.6732], ["N", "2i", 0.4197, 0.2763, 0.9702], ["H", "2i", 0.2324, 0.7261, 0.5663], ["H", "2i", 0.2702, 0.1403, 0.4569], ["H", "2i", 0.3692, 0.6609, 0.7639], ["H", "2i", 0.4001, 0.0816, 0.6785], ["S", "2i", 0.1247, 0.7085, 0.2472]], "relaxed_in": "r²SCAN+rVV10", "starting_structure": "a measured one from the Crystallography Open Database"}, "ground_state": {"method": "r²SCAN+rVV10", "program": "dft", "energy_above_hull_meV_per_atom": 173, "magnetic_order": "none"}, "notes_on_the_results": {"notes": ["No mode is imaginary at the wavevectors that were calculated. Between them the interpolation dips to 17i cm⁻¹ in a few modes, which is probably its own error. Calculated directly at q = (1/5, 1/5, 2/5), where it gave 17i, the lowest mode is 22 cm⁻¹. At its other dips, calculated directly, the lowest mode is 13 cm⁻¹ at q = (1/8, 0, 1/8).", "The zone's boundary is listed only where a wave doubles the cell. The softest mode there has 80% of its kinetic energy on Ag, and moves the atoms mostly along b. Ag moves furthest.", "The displacements are unsettled and may be far off, and the sums at 50 to 200 K are less sure than the rest, since they rest on the longest waves, which the interpolation makes too soft.", "A mode at Γ or on the zone's boundary is too soft, beside the calculation's noise, to be sure of its frequency or that it's real.", "The dispersion's lines are in the reciprocal axes of the conventional cell, and run from Γ up to the wave that doubles the primitive cell. A point with * is interpolated, which is least sure for the lowest branches, and can make a real mode imaginary. At ζ = 0 the longitudinal modes have their shift for that direction. Here the interpolation may well make the lowest modes too soft.", "The remaining notes are on the crystal's structure and ground state.", "Its volume ends 6% smaller than in the measured structure from which it began.", "The crystal's strongest bonds, judged by their lengths, formed layers before its relaxation, and now form a three-dimensional network."]}, "run_times": {"this_property": ["r²SCAN+rVV10 single point, 333 runs: from 6 s (20 atoms, 96 k-points) to 94 s (160 atoms, 18 k-points) on 16 vCPUs (AMD EPYC), summing to 2.1 h.", "r²SCAN DFPT permittivity and Born charges with their ground state (20 atoms, 48 k-points, further k-points of its own for the field's response): 14 s on 16 vCPUs (AMD EPYC).", "phonopy, phonon spectrum and thermal properties from given force constants (20 atoms): 10 s on 4 vCPUs (AMD EPYC).", "phonopy, phonon density of states from given force constants (20 atoms): 5 s on 4 vCPUs (AMD EPYC).", "phonopy, phonon dispersion from given force constants (20 atoms): 1 s on 4 vCPUs (AMD EPYC).", "Together these used 33 vCPU-hours."]}}